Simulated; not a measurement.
{"formula": "PtAg2Au9", "space_group": "P4/mmm", "property": "Bader charges", "method": {"name": "r²SCAN, with Bader's analysis of the density", "program": "our DFT code", "known_error": "In our tests on over 100 crystals, our DFT code's and VASP's mean charges of an element differed by 0.01 e in the median, and by about 0.3 e at most, in perchlorates, where our DFT code's match a calculation with all the electrons."}, "notes": ["Sites are numbered by element in the order of the structure's list, and are given only where an element's atoms differ by 0.05 e or more.", "A Bader charge is not an oxidation state: in a salt it's usually smaller, and in an alloy it also counts how the atoms share the space.", "Our own script averages the atoms' charges, and gives any maximum of the density on a bond between two like atoms of a non-metal or metalloid to those atoms.", "Electrons between the atoms, as in an electride, count as an atom's unless the density has a maximum there.", "The values leave out spin–orbit coupling."], "structure": {"cell": {"a": 4.11, "c": 12.266}, "sites": [["Pt", "1a", 0, 0, 0], ["Ag", "2g", 0, 0, 0.3309], ["Au", "1c", 0.5, 0.5, 0], ["Au", "2e", 0, 0.5, 0.5], ["Au", "2h", 0.5, 0.5, 0.3318], ["Au", "4i", 0, 0.5, 0.1638]], "relaxed_in": "r²SCAN", "starting_structure": "a calculated one from the Alexandria database"}, "values": {"mean_charges_e": {"Pt": -0.11, "Ag": 0.3, "Au": -0.06}, "charges_of_unlike_sites_e": {"Au1": 0.03, "Au2": -0.1, "Au3": -0.09, "Au4": -0.03}, "mean_basin_volumes_Å3": {"Pt": 17.4, "Ag": 15.1, "Au": 17.7}}, "ground_state": {"method": "r²SCAN", "program": "our DFT code", "energy_above_hull_meV_per_atom": 9, "magnetic_order": "none"}, "run_times": {"this_property": ["Our DFT code, r²SCAN single point with Bader charges (12 atoms, 432 k-points): 68 s on 4 vCPUs (Intel Xeon)."]}}